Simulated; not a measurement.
{"formula": "Ca3LaMg4", "space_group": "P4/mmm", "property": "Bader charges", "method": {"name": "r²SCAN, with Bader's analysis of the density", "program": "our DFT code", "known_error": "In our tests on over 100 crystals, our DFT code's and VASP's mean charges of an element differed by 0.01 e in the median, and by about 0.3 e at most, in perchlorates, where our DFT code's match a calculation with all the electrons."}, "notes": ["Sites are numbered by element in the order of the structure's list, and are given only where an element's atoms differ by 0.05 e or more.", "A Bader charge is not an oxidation state: in a salt it's usually smaller, and in an alloy it also counts how the atoms share the space.", "Our own script averages the atoms' charges, and gives any maximum of the density on a bond between two like atoms of a non-metal or metalloid to those atoms.", "Electrons between the atoms, as in an electride, count as an atom's unless the density has a maximum there."], "caution": "The crystal's structure or ground state is in some doubt; see the notes after the results.", "values": {"mean_charges_e": {"Ca": 1.2, "La": 0.67, "Mg": -1.07}, "charges_of_unlike_sites_e": {"Mg1": -1.23, "Mg2": -0.91}, "mean_basin_volumes_Å3": {"Ca": 18.3, "La": 33.6, "Mg": 40.9}}, "structure": {"cell": {"a": 3.978, "c": 15.931}, "sites": [["Ca", "1a", 0, 0, 0], ["Ca", "2g", 0, 0, 0.2483], ["La", "1b", 0, 0, 0.5], ["Mg", "2h", 0.5, 0.5, 0.1231], ["Mg", "2h", 0.5, 0.5, 0.372]], "relaxed_in": "r²SCAN", "starting_structure": "a calculated one from the Alexandria database"}, "ground_state": {"method": "r²SCAN", "program": "our DFT code", "energy_above_hull_meV_per_atom": 21, "magnetic_order": "ferromagnetic", "kind_of_order_is_decided_in_this_method": false}, "notes_on_the_results": {"notes": ["The remaining notes are on the crystal's structure and ground state.", "The magnetic order is undecided, since the lowest states are too close to rank with confidence. DFT often gives a metal weak moments that the real one lacks, so this one's may not be real."]}, "run_times": {"this_property": ["Our DFT code, r²SCAN single point with Bader charges (8 atoms, 392 k-points, spin-polarised): 80 s on 4 vCPUs (AMD EPYC)."]}}